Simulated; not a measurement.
{"formula": "MoSe2", "space_group": "R3m", "property": "Seebeck coefficient against doping and temperature", "of": {"carriers": "holes"}, "method": {"name": "Boltzmann equation at a constant relaxation time, on HSE06's bands with spin–orbit coupling, as our own script fitted them to its levels and r²SCAN's", "program": "The DFT code and BoltzTraP2 26.3.1", "known_error": "In our tests on 16 doped crystals with gaps under 1 eV in r²SCAN, it missed 66 measured coefficients by 20 μV/K in the median, and nine in ten by under 70."}, "notes": ["BoltzTraP2 interpolated the bands from 361 k-points that symmetry leaves distinct, and misses further points near the edges by about 1 meV.", "Each mass is that of one parabolic band with as many holes and the same conductivity or Seebeck coefficient.", "The values without an axis are for grains of all orientations side by side.", "While one sign of carrier conducts, the coefficient depends on how the relaxation time changes with energy, and not on its length. The second set of values has scattering in proportion to the density of states, which in doped crystals missed measurements by more, nearly always falling short, and sometimes had the wrong sign.", "Doping only moves the Fermi level in the static crystal's bands, which is crude at 10²¹ per cm³. Phonon drag and polarons are left out, and whether the crystal can be so doped or so heated isn't calculated."], "caution": "Some of these results are doubtful; see the notes after them.", "values": {"net_doping_per_cm3": [1e+18, 1e+19, 1e+20, 1e+21], "seebeck_coefficient_microvolt_per_K": {"300 K": [474, 279, 110, 47], "600 K": [572, 375, 191, 85], "900 K": [640, 445, 257, 119]}, "seebeck_coefficient_with_scattering_by_density_of_states_microvolt_per_K": {"300 K": [424, 233, 78, 19], "600 K": [513, 316, 133, 24], "900 K": [564, 366, 176, 40]}, "seebeck_coefficient_by_axis_microvolt_per_K": {"a": {"300 K": [474, 279, 110, 49], "600 K": [574, 377, 194, 88], "900 K": [645, 450, 263, 124]}, "c": {"300 K": [473, 278, 109, 37], "600 K": [566, 368, 183, 72], "900 K": [624, 430, 240, 101]}}, "conductivity_over_relaxation_time_1e18_per_ohm_m_s": {"300 K": [0.033, 0.33, 3.3, 31], "600 K": [0.033, 0.33, 3.2, 30], "900 K": [0.032, 0.32, 3.1, 29]}, "conductivity_over_relaxation_time_by_axis_1e18_per_ohm_m_s": {"a": {"300 K": [0.036, 0.36, 3.6, 37], "600 K": [0.036, 0.36, 3.6, 36], "900 K": [0.036, 0.36, 3.5, 34]}, "c": {"300 K": [0.027, 0.27, 2.6, 19], "600 K": [0.026, 0.26, 2.5, 19], "900 K": [0.024, 0.24, 2.3, 18]}}, "undoped_seebeck_coefficient_microvolt_per_K": {"900 K": -114}, "undoped_seebeck_coefficient_with_scattering_by_density_of_states_microvolt_per_K": {"900 K": 493}, "undoped_seebeck_coefficient_by_axis_microvolt_per_K": {"a": {"900 K": -64}, "c": {"900 K": -237}}, "undoped_conductivity_over_relaxation_time_1e18_per_ohm_m_s": {"900 K": 0.0022}, "undoped_conductivity_over_relaxation_time_by_axis_1e18_per_ohm_m_s": {"a": {"900 K": 0.0024}, "c": {"900 K": 0.0019}}, "undoped_carriers_of_each_sign_per_cm3": {"900 K": 3.3e+16}, "fermi_level_below_the_valence_band_top_eV": {"300 K": [-0.08, -0.01, 0.08, 0.34], "600 K": [-0.21, -0.09, 0.06, 0.33], "900 K": [-0.37, -0.19, 0.01, 0.3]}, "conductivity_mass_in_electron_masses": {"300 K": [0.85, 0.85, 0.86, 0.91], "600 K": [0.87, 0.87, 0.87, 0.93], "900 K": [0.89, 0.89, 0.9, 0.98]}, "seebeck_mass_in_electron_masses": {"300 K": [0.86, 0.86, 0.87, 1.6], "600 K": [0.92, 0.92, 0.96, 1.5], "900 K": [1.1, 1.1, 1.1, 1.5]}, "highest_power_factor_over_relaxation_time_1e10_W_per_m_K2_s": {"300 K": 7.1, "600 K": 22, "900 K": 41}, "doping_at_that_power_factor_per_cm3": {"300 K": 8e+20, "600 K": 1e+21, "900 K": 1e+21}, "seebeck_coefficient_at_that_power_factor_microvolt_per_K": {"300 K": 52, "600 K": 85, "900 K": 119}, "with_a_coefficient_of_at_least_100_microvolt_per_K": {"highest_power_factor_over_relaxation_time_1e10_W_per_m_K2_s": {"300 K": 4.0, "600 K": 20}, "doping_at_that_power_factor_per_cm3": {"300 K": 7e+19, "600 K": 7e+20}, "seebeck_coefficient_at_that_power_factor_microvolt_per_K": {"300 K": 128, "600 K": 100}}, "gap_of_these_bands_eV": 1.37}, "structure": {"cell": {"a": 3.308, "c": 19.604}, "sites": [["Mo", "3a", 0, 0, 0], ["Se", "3a", 0, 0, 0.2489], ["Se", "3a", 0, 0, 0.4178]], "relaxed_in": "r²SCAN+rVV10", "starting_structure": "a calculated one from the Open Quantum Materials Database"}, "ground_state": {"method": "r²SCAN+rVV10", "program": "dft", "energy_above_hull_meV_per_atom": 0, "magnetic_order": "none"}, "notes_on_the_results": {"notes": ["The bands are r²SCAN's, corrected by a fit to HSE06's own levels at 68 k-points. Near the edges the fit misses a point that is left out of it by about 4 meV, on average.", "The bands have a gap of 1.37 eV, against a gap of 1.00 eV in r²SCAN with spin–orbit coupling.", "Within 0.3 eV of their top, the valence bands have maxima at the zone-boundary point k = (0, 0, 1.5) (one valley) and at a point near k = (0.33, 0.33, 0.45) (2 valleys, with one spin, 0.27 eV lower). Here k is in the reciprocal axes of the conventional cell. Valleys with a barrier of under 15 meV between them count as one. Where the coupling parts the spins, a valley that is named for a point may lie beside it.", "The undoped values hang on the gap, and the coefficient above all on the assumption that electrons and holes have the same relaxation time. At 900 K the two sets disagree even in its sign, so the bands alone don't settle it. At 900 K they hold only for a perfect crystal, since a real one's defects can outnumber so few carriers. At 300 and 600 K the gap is too wide for the sums to give them.", "The highest power factor is sought among the dopings of 10¹⁷ to 10²¹ per cm³ that give the coefficient the carriers' own sign, and leave the Fermi level within 0.5 eV of the gap. At 600 and 900 K it is still rising at one of those limits. At 300 and 600 K its coefficient is under 100 μV/K in size, so the carriers' own conduction of heat would leave a poor thermoelectric.", "The remaining notes are on the crystal's structure and ground state.", "At its size, the gap in r²SCAN+rVV10 is typically 20 to 40% too narrow, by our tests, and can be under half the real one."]}, "run_times": {"this_property": ["r²SCAN single point, 2 runs (3 atoms): 2 s (196 k-points) and 7 s (722 k-points) on 4 vCPUs (AMD EPYC).", "r²SCAN single point with band energies, 3 runs (3 atoms, 196 k-points): from 3 s (bands at 19 k-points) to 6 s (bands at 112 k-points) on 4 vCPUs (AMD EPYC), summing to 13 s.", "r²SCAN+SOC single point with band energies, 4 runs (3 atoms, 196 k-points): from 9 s (bands at 20 k-points) to 18 s (bands at 92 k-points) on 4 vCPUs (AMD EPYC), summing to 56 s.", "r²SCAN+SOC single point with band energies (3 atoms, 196 k-points, bands at 201 k-points): 14 s on 16 vCPUs (AMD EPYC).", "Gaussian-process model of a hybrid's correction to the bands, 3 runs: 1 to 2 s each on 4 vCPUs (AMD EPYC), summing to 4 s.", "HSE06+SOC single point with band energies, 2 runs (3 atoms, 128 k-points, light settings): 2.2 min (bands at 20 k-points) and 4.0 min (bands at 28 k-points) on 16 vCPUs (AMD EPYC).", "BoltzTraP2, band interpolation and Boltzmann transport (3 atoms, 8 bands, 361 irreducible k-points): 9 s on 4 vCPUs (AMD EPYC).", "BoltzTraP2, band interpolation and search for valleys (3 atoms, 8 bands, 361 irreducible k-points): 6 s on 4 vCPUs (AMD EPYC).", "Together these used 1.8 vCPU-hours."]}}